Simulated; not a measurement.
{"formula": "Ba2Pd3Sn4Bi", "space_group": "P-4m2", "property": "electric field gradients and quadrupole couplings", "method": {"name": "r²SCAN", "program": "our DFT code", "known_error": "In our tests on 74 crystals, 83 quadrupole couplings of various elements lay typically 10% from the measured ones, and within 25% four times in five, though small ones can be far off."}, "notes": ["The gradients are for atoms at rest. Vzz is the tensor's principal value of largest size. A coupling is the size of eQVzz/h, for the isotope's tabulated quadrupole moment Q (Stone, IAEA, INDC(NDS)-0833, 2021, and for Bi arXiv:2503.19488). A site's number counts its element's sites in the structure's order. The gradients are calculated with harder PAW data than usual, which can change the gradients at elements other than Bi by about a tenth.", "Spin–orbit coupling is left out, which can move the gradients at and beside Sn and Bi. In our tests it moved some heavy elements' by next to nothing, and Bi's in Bi₂Se₃ by over half."], "caution": "Some of these results are doubtful; see the notes after them.", "values": {"sites": {"Ba": {"Vzz_1e21_V_per_m2": -5.01, "asymmetry": 0.54, "isotope": "137Ba", "quadrupole_coupling_size_MHz": 28.6, "highest_NQR_line_MHz": 15.0}, "Pd1": {"Vzz_1e21_V_per_m2": -4.15, "asymmetry": 0.0, "isotope": "105Pd", "quadrupole_coupling_size_MHz": 66.3, "highest_NQR_line_MHz": 19.9}, "Pd2": {"Vzz_1e21_V_per_m2": 0.53, "asymmetry": 0.92, "isotope": "105Pd", "quadrupole_coupling_size_MHz": 8.49, "highest_NQR_line_MHz": 2.27}, "Sn1": {"Vzz_1e21_V_per_m2": -14.7, "asymmetry": 0.0}, "Sn2": {"Vzz_1e21_V_per_m2": -14.8, "asymmetry": 0.0}, "Sn3": {"Vzz_1e21_V_per_m2": 17.6, "asymmetry": 0.36}, "Bi": {"Vzz_1e21_V_per_m2": -43.4, "asymmetry": 0.0, "Vzz_axis": "along c", "isotope": "209Bi", "quadrupole_coupling_size_MHz": 443, "highest_NQR_line_MHz": 73.8}}}, "structure": {"cell": {"a": 4.808, "c": 11.439}, "sites": [["Ba", "2g", 0, 0.5, 0.2593], ["Pd", "1a", 0, 0, 0], ["Pd", "2g", 0, 0.5, 0.6154], ["Sn", "1c", 0.5, 0.5, 0.5], ["Sn", "1d", 0, 0, 0.5], ["Sn", "2g", 0, 0.5, 0.8478], ["Bi", "1b", 0.5, 0.5, 0]], "relaxed_in": "r²SCAN", "starting_structure": "a calculated one from the Alexandria database"}, "ground_state": {"method": "r²SCAN", "program": "our DFT code", "energy_above_hull_meV_per_atom": 105, "magnetic_order": "none"}, "notes_on_the_results": {"notes": ["By Löwdin's projections, Bi's p orbital along the axis of Vzz holds 1.12 electrons, and the two across it 1.00 each on average. These counts move charge from anions to cations, so they compare only between sites with like neighbours, and to about 0.03 electron. In our tests an imbalance of under 0.2 electron followed the gradient poorly.", "The gradient at Pd1 and Pd2 is what is left of large parts that cancel. In our repeats of gradients over 0.3 × 10²¹ V/m² that passed our other checks, our DFT code's and VASP's sizes differed by over a quarter at 3 of 36 sites of Pd and 12 of 55 of Pt.", "At Ba, Pd1, Pd2, Sn1, Sn2 and Sn3, a coarser mesh of k-points may change the gradient by up to a quarter, or by 0.04 × 10²¹ V/m² where it is small.", "Where the asymmetry is near 1, Vzz's sign and axis say little."]}, "run_times": {"this_property": ["Our DFT code, r²SCAN single point with electric field gradients, 2 runs (10 atoms, 800 eV cutoff): 40 s (726 k-points) and 89 s (1,440 k-points) on 16 vCPUs (AMD EPYC).", "Our DFT code, r²SCAN single point (10 atoms, 300 k-points): 35 s on 4 vCPUs (AMD EPYC).", "Together these used 37 vCPU-minutes."]}}